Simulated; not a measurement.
{"series": "Guests put into the same voids of amorphous TaC, in which only the guest changes", "guest": "Si", "host": "amorphous TaC", "what": "One extra Si atom, put in turn into each cell's roomiest void and the roomiest that lies 4.5 Å or more from that, and the lowest way that was found out of the place in which it comes to rest. That can be the site of a host atom, which it has pushed away. These are single hops, often uphill or with neighbours moving too, and not a path across the film.", "method": "Plane-wave PAW DFT in our DFT code, in neutral cells at the host's own lattice, with a Gaussian smearing of 0.1 eV and no vibrational terms. r²SCAN relaxed the atoms to about 0.025 eV/Å, and ran climbing-image elastic bands to 0.06, at the one k-point (¼, ¼, ¼) and without the program's default test that a top has only one unstable direction. Its energies are single points with a search for lower electronic states, on a shifted 2×2×2 mesh, with a smooth cutoff centred on 510 eV, and are extrapolated to no smearing. PBEsol and RPBE have the same structures, scaled to the host's volume in that functional, with no relaxation or search of their own, so a very low barrier can come out negative. They start from r²SCAN's state, or for a foreign guest from V to Ni afresh, with a moment on it.", "search": "The learned potential PET-MAD-S 1.6 let the guest fall, up to six times, to any lower state that it found within 2 Å or behind a barrier under 0.3 eV. It then pulled it in up to 16 directions until it rested in a well 2 Å or more away, and relaxed up to six of those paths. r²SCAN ran up to four of the lowest. From r²SCAN's start, another learned potential then made bands to up to 32 points around the guest, and r²SCAN ran up to three of the lowest. Where r²SCAN met a lower start, both searches proposed again from there, for up to six rounds in all. r²SCAN's lowest band from the last start that moves the guest 1.8 Å or more is given, with any that ends in a well preferred. In 1 of the voids a like guest's result pointed to a much lower path or site, so its path, or its whole structure with this guest in its place, was tried too, with more rounds from any lower start. ", "definitions": "The solution energy is the cell's with the guest, less the host's and that of an atom of the guest's element. Where the host relaxed to a lower state once the guest was taken out, that state is the reference (host_settled_by_eV). The barrier is the path's top over its start, and the top over the element is the sum of those two. Any settling of the glass along the path counts in its top and end. Where the guest's resting place includes the chief moves of a still lower state, which the same cell reached once a guest was taken out in another run, that one is the reference (host_settled_in_another_run_by_eV). An element's reference is its crystal, relaxed in each functional: diamond-type Si. A rate is (kT/h) exp(−barrier/kT), with that prefactor assumed, for a guest that is already at the start. It ignores the hop back, and so is no rate of diffusion. Neighbours lie within 0.45 Å of the sum of the two covalent radii. Charges and volumes are Bader's, and are null where the program warned of unstable basins at or beside the guest, and for Be, whose charges proved erratic. Moments are Hirshfeld's, and in a host that is otherwise no magnet a small one on the cell alone may be an artefact. atoms_near lists those within 3.6 Å of the guest, by their x, y and z from it in Å. band is at the one k-point, and gives each image's distance of the guest from its start in Å, and its energy in eV. Of the other bands, an unfinished one was usually stopped as too high, so its top is no saddle, and one to no well ends under 0.05 eV below its top. band's_warnings are the program's own codes. estimated_change_at_a_relaxed_volume_eV comes from the pressures and the bulk modulus, and isn't included in any value.", "lab_check": "This missed its check. It rests on three loose measurements of Cu's activation energy, with a mark of 25% on average. The last probably includes the energy of solution, and our mean top over the element is 58% under it. We found no value that we could use for amorphous Ta–N, Ta–Si–N, Ti–Si–N, W–N or a carbide. In 32 scored cases in metallic glasses the same barrier was on average 53% off, and too low in all. So these single hops' barriers and rates shouldn't be taken for those of long-range diffusion. No solution energy was checked.", "known_errors": "Sites differ, so in nitrides and carbides a case's mean solution energy has a standard error of about 0.24 eV (34% of its typical size), and its mean barrier one of 0.23 eV (18%). In other hosts those are 0.16 eV (26%) and 0.18 eV (16%). A missed path leaves a barrier too high, and a missed site leaves a solution energy too high and usually its barrier too low. A settling of the glass that no run exposed counts as binding, and leaves a solution energy too low. The later rounds of the search lowered the first round's top by over 0.1 eV in 161 of 791 voids. In 5% of hops the motion across the top is chiefly the host's, so the barrier of the guest's own step may differ. In 15 cases, a search twice as hard from another seed moved 90 solution energies by a mean of 0.24 eV (31% of their mean size): 22 down and 14 up by over 0.1 eV, and at worst by 2.0. It moved 88 barriers by a mean of 0.29 eV (22% of their mean size): 22 down and 24 up by over 0.1 eV, and at worst by 2.5. It moved those 15 cases' mean barriers by a mean of 0.16 eV (12% of their mean size). Going from the one k-point to the mesh moved 1309 barriers of voids and vacancies by a mean of 0.05 eV (5% of their mean size), and a 3×3×3 mesh then moved 16 voids' barriers by a mean of 0.02 eV (1% of their mean size). VASP's r²SCAN, on the same structures, differed from 23 barriers by a mean of 0.005 eV (0.5% of their mean size). The test of a top's order left 13 voids' barriers unchanged, 12 of them in metallic glasses. Three more, in trial cells of nitrides, gave no comparison, as the repeat found a lower start. No larger cell was tried.", "the_host": {"cells": "3 periodic cells with no surface, chosen from four or five for a low energy and no strong Bragg peak, though so small a cell can be partly ordered or demixed. Learned potentials quenched them from the melt (NEP89, under 1 GPa, at about 800 K/ps; PET-MAD-S 1.6 at about 400 K/ps). The learned PET-MAD-S 1.6 annealed each briefly and kept whichever of 440 or more local disturbances, swaps of unlike atoms among them, lowered it, and r²SCAN relaxed it to about zero stress. Such a glass can still settle further, and a deposited film can be more porous, less pure or crystalline.", "atoms_in_a_cell": {"C": 56, "Ta": 56}, "in_r²SCAN_without_spin": {"density_g_cm3": 13.17, "one_cell's_rough_bulk_modulus_GPa": 240, "states_at_the_Fermi_level_per_eV_and_atom": 0.29, "mean_Bader_charges_e": {"C": -1.66, "Ta": 1.66}}}, "over_the_voids": {"solution_energy_eV": {"count": 6, "mean": {"r²SCAN": 0.27, "PBEsol": -0.32, "RPBE": 0.23}, "r²SCAN's_range": [-0.13, 1.48], "r²SCAN's_standard_error": 0.25, "methods'_agreement_beyond_0.05_eV": {"on_each_member's_sign": {"agree": 3, "disagree": 3}, "on_each_pair's_order": {"agree": 11, "disagree": 2, "too_close_to_tell": 2}}}, "barrier_eV": {"count": 6, "mean": {"r²SCAN": 1.43, "PBEsol": 1.44, "RPBE": 1.31}, "r²SCAN's_range": [0.94, 2.2], "r²SCAN's_standard_error": 0.19, "methods'_agreement_beyond_0.05_eV": {"on_each_member's_sign": {"agree": 6, "disagree": 0}, "on_each_pair's_order": {"agree": 13, "disagree": 0, "too_close_to_tell": 2}}}, "top_over_the_element_eV": {"count": 6, "mean": {"r²SCAN": 1.69, "PBEsol": 1.12, "RPBE": 1.54}, "r²SCAN's_range": [1.0, 2.6], "r²SCAN's_standard_error": 0.25, "methods'_agreement_beyond_0.05_eV": {"on_each_member's_sign": {"agree": 6, "disagree": 0}, "on_each_pair's_order": {"agree": 13, "disagree": 0, "too_close_to_tell": 2}}}}, "voids": [{"cell": 1, "doubts": ["Some of these results are doubtful; see the notes after them."], "solution_energy_eV": {"r²SCAN": -0.09, "PBEsol": -0.81, "RPBE": -0.13}, "barrier_eV": {"r²SCAN": 1.09, "PBEsol": 1.32, "RPBE": 1.02}, "top_over_the_element_eV": {"r²SCAN": 1.0, "PBEsol": 0.51, "RPBE": 0.88}, "end_over_start_eV": {"r²SCAN": 0.48, "PBEsol": 1.02, "RPBE": 0.53}, "log10_of_the_hop's_rate_per_s": {"100 °C": {"r²SCAN": -1.8, "PBEsol": -4.9, "RPBE": -0.8, "spread": 4.1}, "400 °C": {"r²SCAN": 5.0, "PBEsol": 3.3, "RPBE": 5.5, "spread": 2.2}}, "host_settled_by_eV": {"r²SCAN": 0.8}, "in_r²SCAN": {"start's_distance_from_the_void_Å": 0.7, "at_the_start": {"neighbours": {"C": {"count": 2, "shortest_Å": 1.93, "mean_Å": 1.99}, "Ta": {"count": 8, "shortest_Å": 2.66, "mean_Å": 2.86}}, "charge_e": 0.62, "volume_Å³": 13.3, "moment_μB": 0.0, "atoms_near": "C -0.23 -1.44 1.26; C 0.98 1.44 1.11; Ta -2.43 -0.72 0.80; Ta -1.53 0.44 -2.18; Ta 2.68 0.49 -0.06; Ta 1.35 -0.32 2.36; Ta 1.34 -0.30 -2.53; C 1.80 1.61 -1.61; Ta -0.82 -2.82 -0.30; Ta 0.39 2.91 -0.33; C 2.45 -1.43 -1.10; Ta -0.53 2.00 2.48; C -1.07 2.49 -1.85; C -3.35 0.38 -0.76"}, "host_atoms_displaced_over_1_Å_at_the_start": {"C": 2}, "rise_in_the_cell's_pressure_on_insertion_GPa": -0.47, "estimated_change_at_a_relaxed_volume_eV": {"solution_energy": 0.01, "barrier": -0.1}, "at_the_top": {"neighbours": {"C": {"count": 1, "shortest_Å": 1.96, "mean_Å": 1.96}, "Ta": {"count": 5, "shortest_Å": 2.49, "mean_Å": 2.68}}, "charge_e": 0.15, "volume_Å³": 16.1, "moment_μB": 0.0, "atoms_near": "C -0.13 1.94 0.28; Ta 1.09 1.00 2.00; C 2.44 0.23 0.52; Ta -1.29 -2.19 0.01; Ta 1.72 1.62 -1.13; Ta -1.59 1.75 -1.38; C 0.68 -2.54 0.88; C -2.24 -1.01 -1.56; Ta -0.32 -0.53 -2.93; C 0.18 1.48 -2.68; Ta 2.45 -1.70 1.57; Ta -2.71 -0.26 2.17; Ta -0.10 -2.12 2.88"}, "moving_most_across_the_top": "the guest", "at_the_end": {"neighbours": {"C": {"count": 1, "shortest_Å": 1.93, "mean_Å": 1.93}, "Ta": {"count": 6, "shortest_Å": 2.45, "mean_Å": 2.72}}, "charge_e": -0.03, "volume_Å³": 16.5, "moment_μB": 0.0}, "jump_Å": 3.11, "neighbours_left_behind": 8, "other_atoms_that_moved_over_1_Å": [], "band": [[0.0, 0.0], [0.3, 0.41], [0.4, 0.14], [0.9, 0.7], [1.9, 1.11], [2.6, 0.87], [3.1, 0.69]], "other_bands'_tops_eV": ["1.21", "1.21", "1.21", "1.87 (unfinished)", "2.97 (unfinished)"], "moved_with_spin": false, "rise_in_the_cell's_pressure_from_start_to_top_GPa": 1.9}, "notes_on_the_results": {"doubts": ["The host settled by 0.8 eV around this guest, so its cell is no longer quite the one that other guests met."]}}, {"cell": 1, "solution_energy_eV": {"r²SCAN": 0.18, "PBEsol": -0.55, "RPBE": 0.25}, "barrier_eV": {"r²SCAN": 1.65, "PBEsol": 1.51, "RPBE": 1.41}, "top_over_the_element_eV": {"r²SCAN": 1.83, "PBEsol": 0.97, "RPBE": 1.66}, "end_over_start_eV": {"r²SCAN": 1.28, "PBEsol": 1.23, "RPBE": 1.09}, "log10_of_the_hop's_rate_per_s": {"100 °C": {"r²SCAN": -9.4, "PBEsol": -7.6, "RPBE": -6.2, "spread": 3.2}, "400 °C": {"r²SCAN": 0.8, "PBEsol": 1.8, "RPBE": 2.6, "spread": 1.8}}, "host_settled_in_another_run_by_eV": {"r²SCAN": 0.82}, "in_r²SCAN": {"start's_distance_from_the_void_Å": 1.5, "at_the_start": {"neighbours": {"C": {"count": 1, "shortest_Å": 1.96, "mean_Å": 1.96}, "Ta": {"count": 8, "shortest_Å": 2.66, "mean_Å": 2.81}}, "charge_e": -0.26, "volume_Å³": 16.5, "moment_μB": 0.0, "atoms_near": "C 0.70 1.83 -0.08; Ta -1.71 -0.88 1.83; Ta -0.87 2.12 1.36; Ta -1.35 -2.06 -1.03; Ta 2.15 0.67 1.44; Ta 1.79 -1.68 -1.13; Ta 0.84 -2.34 1.63; Ta 2.19 1.42 -1.50; Ta -2.89 0.66 -0.95; C 3.12 -0.26 -0.28; C -3.02 -1.08 0.17; C -1.94 -0.13 -2.60; C 0.23 -2.04 -2.59; C -1.19 -2.98 1.10; C 0.83 2.04 2.72; C 2.02 -0.08 -2.89; C -1.57 0.97 3.06"}, "host_atoms_displaced_over_1_Å_at_the_start": {"C": 4}, "rise_in_the_cell's_pressure_on_insertion_GPa": -0.89, "estimated_change_at_a_relaxed_volume_eV": {"solution_energy": 0.02, "barrier": -0.01}, "at_the_top": {"neighbours": {"C": {"count": 2, "shortest_Å": 2.09, "mean_Å": 2.19}, "Ta": {"count": 5, "shortest_Å": 2.69, "mean_Å": 2.81}}, "charge_e": 0.29, "volume_Å³": 15.7, "moment_μB": 0.0, "atoms_near": "C -1.62 -0.07 -1.31; C 0.38 -1.95 -1.14; C 1.06 2.05 1.24; Ta -1.37 -2.30 0.30; Ta 2.11 -1.72 0.10; Ta -2.63 0.70 0.37; Ta 2.39 1.39 -0.26; C 2.40 -0.11 -1.68; Ta -0.60 -1.01 -2.90; C -2.75 -1.07 1.45; C -1.87 2.70 -0.38; Ta -1.28 -0.85 2.95; Ta -0.58 2.10 2.54; C 3.29 -0.21 1.00; Ta -1.55 1.90 -2.45; Ta 2.22 0.78 2.62"}, "moving_most_across_the_top": "the guest", "at_the_end": {"neighbours": {"C": {"count": 2, "shortest_Å": 1.93, "mean_Å": 1.95}, "Ta": {"count": 7, "shortest_Å": 2.55, "mean_Å": 2.86}}, "charge_e": 0.96, "volume_Å³": 13.1, "moment_μB": 0.0}, "jump_Å": 2.08, "neighbours_left_behind": 5, "other_atoms_that_moved_over_1_Å": [], "band": [[0.0, 0.0], [0.1, 0.14], [0.2, 0.27], [0.5, 0.51], [0.9, 1.18], [1.3, 1.64], [1.7, 1.42], [2.1, 1.29]], "other_bands'_tops_eV": ["3.08 (unfinished)", "4.05 (unfinished)", "4.29 (unfinished)"], "moved_with_spin": false, "rise_in_the_cell's_pressure_from_start_to_top_GPa": 0.57}}, {"cell": 2, "solution_energy_eV": {"r²SCAN": 1.48, "PBEsol": 0.82, "RPBE": 1.35}, "barrier_eV": {"r²SCAN": 1.12, "PBEsol": 1.18, "RPBE": 1.03}, "top_over_the_element_eV": {"r²SCAN": 2.6, "PBEsol": 1.99, "RPBE": 2.38}, "end_over_start_eV": {"r²SCAN": -1.27, "PBEsol": -1.18, "RPBE": -1.16}, "log10_of_the_hop's_rate_per_s": {"100 °C": {"r²SCAN": -2.3, "PBEsol": -3.0, "RPBE": -1.0, "spread": 2.0}, "400 °C": {"r²SCAN": 4.7, "PBEsol": 4.3, "RPBE": 5.5, "spread": 1.2}}, "in_r²SCAN": {"start's_distance_from_the_void_Å": 1.0, "at_the_start": {"neighbours": {"C": {"count": 2, "shortest_Å": 1.87, "mean_Å": 2.06}, "Ta": {"count": 9, "shortest_Å": 2.49, "mean_Å": 2.8}}, "charge_e": 0.58, "volume_Å³": 11.0, "moment_μB": 0.0, "atoms_near": "C -0.49 1.78 0.34; C -0.60 -1.81 -1.21; C -0.95 -0.25 2.16; Ta -1.45 -1.88 0.74; Ta 0.41 2.04 -1.63; Ta 2.64 0.43 0.10; Ta 0.98 -1.33 2.11; Ta 0.81 -0.71 -2.49; Ta 0.28 1.51 2.26; C -0.96 0.66 -2.51; Ta 1.24 -2.60 -0.50; C 2.20 0.95 -1.96; C -3.04 -0.60 0.00; Ta -2.58 1.07 1.44; Ta -2.36 -0.91 -1.96; C 2.17 0.51 2.35; C 2.69 -1.76 0.86"}, "host_atoms_displaced_over_1_Å_at_the_start": {}, "rise_in_the_cell's_pressure_on_insertion_GPa": 0.98, "estimated_change_at_a_relaxed_volume_eV": {"solution_energy": -0.02, "barrier": -0.05}, "at_the_top": {"neighbours": {"C": {"count": 2, "shortest_Å": 1.89, "mean_Å": 1.96}, "Ta": {"count": 7, "shortest_Å": 2.6, "mean_Å": 2.84}}, "charge_e": 0.89, "volume_Å³": 12.5, "moment_μB": 0.0, "atoms_near": "C -0.61 1.57 0.86; C -0.85 -0.99 1.54; Ta 0.07 0.67 2.51; Ta 2.63 -0.20 -0.20; Ta 0.43 1.50 -2.26; Ta -2.59 0.42 1.13; C -0.96 -0.01 -2.70; Ta 1.04 -2.01 1.81; C -0.57 -2.45 -1.51; C 2.10 -0.10 2.06; Ta -1.46 -2.55 0.41; Ta 0.81 -1.35 -2.74; C 2.17 0.30 -2.31; C -3.06 -1.26 -0.33; Ta -1.39 3.06 -0.27; Ta 1.24 -3.25 -0.78; C 0.67 3.29 -1.24; C -3.05 1.81 -0.61"}, "moving_most_across_the_top": "C, 1.9 Å from the guest", "at_the_end": {"neighbours": {"C": {"count": 2, "shortest_Å": 1.92, "mean_Å": 1.94}, "Ta": {"count": 9, "shortest_Å": 2.52, "mean_Å": 2.85}}, "charge_e": 0.78, "volume_Å³": 11.3, "moment_μB": 0.0}, "jump_Å": 3.76, "neighbours_left_behind": 8, "other_atoms_that_moved_over_1_Å": [], "band": [[0.0, 0.0], [0.3, 0.67], [0.7, 1.16], [1.3, 0.72], [1.6, -0.72], [2.6, -0.98], [2.7, -0.08], [3.1, -0.28], [3.5, -0.77], [3.8, -1.22]], "other_bands'_tops_eV": ["1.31", "1.31", "1.49 (unfinished)", "1.66 (unfinished)", "1.71 (unfinished)"], "moved_with_spin": false, "rise_in_the_cell's_pressure_from_start_to_top_GPa": 1.06}}, {"cell": 2, "solution_energy_eV": {"r²SCAN": 0.06, "PBEsol": -0.52, "RPBE": 0.04}, "barrier_eV": {"r²SCAN": 1.56, "PBEsol": 1.45, "RPBE": 1.44}, "top_over_the_element_eV": {"r²SCAN": 1.61, "PBEsol": 0.93, "RPBE": 1.48}, "end_over_start_eV": {"r²SCAN": 1.3, "PBEsol": 1.29, "RPBE": 1.21}, "log10_of_the_hop's_rate_per_s": {"100 °C": {"r²SCAN": -8.2, "PBEsol": -6.7, "RPBE": -6.5, "spread": 1.7}, "400 °C": {"r²SCAN": 1.5, "PBEsol": 2.3, "RPBE": 2.4, "spread": 0.9}}, "in_r²SCAN": {"start's_distance_from_the_void_Å": 2.4, "at_the_start": {"neighbours": {"C": {"count": 3, "shortest_Å": 1.89, "mean_Å": 1.9}, "Ta": {"count": 9, "shortest_Å": 2.49, "mean_Å": 2.9}}, "charge_e": 1.92, "volume_Å³": 7.5, "moment_μB": 0.0, "atoms_near": "C -1.15 -1.49 -0.04; C -1.13 0.74 -1.32; C 0.36 1.44 1.21; C 2.11 -1.25 0.41; Ta 2.22 1.12 0.15; Ta -1.31 2.44 -0.08; Ta 0.70 0.92 -2.58; Ta -1.31 -1.29 -2.15; Ta -2.94 0.09 -0.07; Ta 0.77 -2.89 -0.15; Ta -1.39 -1.94 1.91; Ta 1.42 -1.00 2.52; Ta -0.92 0.89 2.85; C 0.91 2.99 -1.09; C 0.44 -2.56 -2.22; C -2.55 1.70 1.60; C 3.36 -0.86 -0.20"}, "host_atoms_displaced_over_1_Å_at_the_start": {}, "rise_in_the_cell's_pressure_on_insertion_GPa": 0.84, "estimated_change_at_a_relaxed_volume_eV": {"solution_energy": -0.01, "barrier": -0.01}, "at_the_top": {"neighbours": {"C": {"count": 2, "shortest_Å": 1.93, "mean_Å": 1.93}, "Ta": {"count": 7, "shortest_Å": 2.41, "mean_Å": 2.77}}, "charge_e": 1.26, "volume_Å³": 8.9, "moment_μB": 0.0, "atoms_near": "C -0.48 -1.60 -0.97; C 1.09 -0.28 1.58; C 1.04 0.29 -2.14; Ta -0.38 1.90 -1.43; C -2.05 -0.61 1.14; Ta -0.15 -2.15 1.26; Ta -2.36 -0.30 -0.99; C 2.43 0.04 1.00; Ta 1.11 2.05 1.31; C -2.20 1.65 -0.17; Ta 1.74 -1.76 -1.62; Ta 2.67 1.00 -1.00; Ta -0.62 -0.81 -3.07; C 1.90 -2.61 0.30; C -0.55 2.41 2.52; C -1.82 1.04 -2.86"}, "moving_most_across_the_top": "the guest", "at_the_end": {"neighbours": {"C": {"count": 3, "shortest_Å": 1.94, "mean_Å": 2.0}, "Ta": {"count": 7, "shortest_Å": 2.41, "mean_Å": 2.68}}, "charge_e": 1.25, "volume_Å³": 8.8, "moment_μB": 0.0}, "jump_Å": 2.21, "neighbours_left_behind": 8, "other_atoms_that_moved_over_1_Å": [], "band": [[0.0, 0.0], [0.4, 0.4], [0.9, 0.93], [1.3, 1.05], [1.8, 1.52], [2.1, 1.3], [2.2, 1.22]], "other_bands'_tops_eV": ["1.52", "2.38", "2.38 (unfinished)", "2.66 (unfinished)"], "moved_with_spin": false, "rise_in_the_cell's_pressure_from_start_to_top_GPa": 0.3}}, {"cell": 3, "solution_energy_eV": {"r²SCAN": 0.12, "PBEsol": -0.26, "RPBE": -0.02}, "barrier_eV": {"r²SCAN": 0.94, "PBEsol": 0.89, "RPBE": 0.85}, "top_over_the_element_eV": {"r²SCAN": 1.06, "PBEsol": 0.63, "RPBE": 0.84}, "end_over_start_eV": {"r²SCAN": 0.4, "PBEsol": 0.14, "RPBE": 0.3}, "log10_of_the_hop's_rate_per_s": {"100 °C": {"r²SCAN": 0.2, "PBEsol": 0.9, "RPBE": 1.3, "spread": 1.1}, "400 °C": {"r²SCAN": 6.1, "PBEsol": 6.5, "RPBE": 6.7, "spread": 0.6}}, "in_r²SCAN": {"start's_distance_from_the_void_Å": 1.2, "at_the_start": {"neighbours": {"C": {"count": 2, "shortest_Å": 1.85, "mean_Å": 1.88}, "Ta": {"count": 5, "shortest_Å": 2.55, "mean_Å": 2.8}}, "charge_e": 1.01, "volume_Å³": 12.1, "moment_μB": 0.0, "atoms_near": "C -0.99 -1.40 -0.69; C 1.88 -0.32 -0.23; Ta -0.56 1.47 2.00; C 0.70 2.57 0.42; Ta -1.09 -0.05 -2.49; Ta 1.70 1.32 -1.67; Ta 2.45 1.27 1.17; C -1.18 -2.75 -0.27; Ta -0.75 2.70 -1.11; C -1.09 -0.43 2.81; Ta 1.98 -1.55 -2.09; C 1.06 -2.49 1.99; C 0.14 1.73 -3.06; Ta 2.85 -1.88 1.03; C 1.20 1.23 3.16"}, "host_atoms_displaced_over_1_Å_at_the_start": {"C": 4, "Ta": 1}, "rise_in_the_cell's_pressure_on_insertion_GPa": 2.66, "estimated_change_at_a_relaxed_volume_eV": {"solution_energy": -0.14, "barrier": -0.02}, "at_the_top": {"neighbours": {"C": {"count": 1, "shortest_Å": 1.82, "mean_Å": 1.82}, "Ta": {"count": 5, "shortest_Å": 2.43, "mean_Å": 2.79}}, "charge_e": 0.35, "volume_Å³": 14.9, "moment_μB": 0.0, "atoms_near": "C 0.01 -1.68 -0.70; Ta 0.43 1.20 2.07; Ta -0.12 -0.30 -2.53; Ta 0.23 2.45 -1.18; C 1.70 2.26 0.38; C -0.02 -0.79 2.88; C -0.17 -3.02 -0.25; C 3.01 -0.59 -0.28; Ta -2.14 -0.36 2.20; Ta -2.08 -2.17 -0.96; C -2.99 -0.94 0.38; C -1.59 1.51 -2.29; Ta 2.68 1.03 -1.61; Ta -3.09 0.91 -0.70; Ta -1.99 2.70 1.13; C 1.15 1.48 -3.04"}, "moving_most_across_the_top": "the guest", "at_the_end": {"neighbours": {"C": {"count": 1, "shortest_Å": 2.19, "mean_Å": 2.19}, "Ta": {"count": 7, "shortest_Å": 2.51, "mean_Å": 2.67}}, "charge_e": -0.61, "volume_Å³": 16.6, "moment_μB": 0.0}, "jump_Å": 1.92, "neighbours_left_behind": 3, "other_atoms_that_moved_over_1_Å": [], "band": [[0.0, 0.0], [0.4, 0.5], [1.0, 0.91], [1.4, 0.86], [1.8, 0.8], [1.8, 0.44], [1.9, 0.33]], "other_bands'_tops_eV": ["1.61", "3.90 (unfinished)"], "moved_with_spin": false, "rise_in_the_cell's_pressure_from_start_to_top_GPa": 0.23}}, {"cell": 3, "solution_energy_eV": {"r²SCAN": -0.13, "PBEsol": -0.6, "RPBE": -0.11}, "barrier_eV": {"r²SCAN": 2.2, "PBEsol": 2.28, "RPBE": 2.12}, "top_over_the_element_eV": {"r²SCAN": 2.07, "PBEsol": 1.68, "RPBE": 2.01}, "end_over_start_eV": {"r²SCAN": 0.72, "PBEsol": 0.73, "RPBE": 0.64}, "log10_of_the_hop's_rate_per_s": {"100 °C": {"r²SCAN": -16.8, "PBEsol": -17.9, "RPBE": -15.7, "spread": 2.2}, "400 °C": {"r²SCAN": -3.3, "PBEsol": -3.9, "RPBE": -2.7, "spread": 1.2}}, "in_r²SCAN": {"start's_distance_from_the_void_Å": 0.7, "at_the_start": {"neighbours": {"C": {"count": 3, "shortest_Å": 1.96, "mean_Å": 2.01}, "Ta": {"count": 6, "shortest_Å": 2.64, "mean_Å": 2.78}}, "charge_e": 0.89, "volume_Å³": 11.1, "moment_μB": 0.0, "atoms_near": "C -1.19 -0.38 -1.51; C -0.90 -1.65 -0.75; C 1.78 -0.66 -0.72; Ta 0.91 -2.47 0.20; Ta 0.29 2.58 0.49; C 1.59 1.34 1.64; C 1.83 0.08 -1.95; Ta -2.38 1.26 -0.41; Ta -1.89 -1.42 1.50; Ta -0.28 0.75 2.69; Ta 0.65 1.79 -2.39; C -1.61 2.25 1.44; Ta 3.01 1.17 -0.43; C -1.01 2.89 -1.37"}, "host_atoms_displaced_over_1_Å_at_the_start": {}, "rise_in_the_cell's_pressure_on_insertion_GPa": 0.86, "estimated_change_at_a_relaxed_volume_eV": {"solution_energy": -0.02, "barrier": -0.05}, "at_the_top": {"neighbours": {"C": {"count": 4, "shortest_Å": 1.81, "mean_Å": 1.89}, "Ta": {"count": 5, "shortest_Å": 2.56, "mean_Å": 2.81}}, "charge_e": 1.87, "volume_Å³": 8.5, "moment_μB": 0.0, "atoms_near": "C -1.81 -0.02 -0.03; C 1.71 -0.27 0.72; C 1.72 0.56 -0.55; C -1.36 -1.13 0.94; Ta 0.39 2.32 -1.00; Ta 0.56 -1.92 1.67; Ta -1.61 0.42 -2.10; Ta 2.25 -1.55 -1.19; C -0.13 -0.40 -3.11; Ta -0.54 -3.15 -0.62; Ta -2.68 1.70 1.02; Ta 2.76 1.65 1.04; Ta 0.01 2.94 1.87; C -1.28 3.34 0.06"}, "moving_most_across_the_top": "the guest", "at_the_end": {"neighbours": {"C": {"count": 3, "shortest_Å": 1.92, "mean_Å": 1.94}, "Ta": {"count": 5, "shortest_Å": 2.5, "mean_Å": 2.74}}, "charge_e": 1.7, "volume_Å³": 7.8, "moment_μB": 0.0}, "jump_Å": 2.88, "neighbours_left_behind": 6, "other_atoms_that_moved_over_1_Å": ["C 1.2"], "band": [[0.0, 0.0], [0.0, 0.22], [0.1, 0.02], [0.7, 0.58], [1.6, 2.03], [2.3, 1.04], [2.9, 0.85], [2.9, 0.85], [2.9, 0.86], [2.9, 0.9], [2.9, 0.69]], "other_bands'_tops_eV": ["2.32", "2.15 (unfinished)", "3.49 (unfinished)"], "moved_with_spin": false, "rise_in_the_cell's_pressure_from_start_to_top_GPa": 0.98}}], "run_times": ["a search for paths on the learned potential PET-MAD-S 1.6 (113 atoms): 4,291 s on 16 vCPUs (AMD EPYC).", "r²SCAN relaxations and elastic bands in our DFT code, for a guest in a void, 9 runs (113 atoms): 328 to 3,245 s each on 16 vCPUs (AMD EPYC, Intel Xeon, Intel Xeon 6975P-C).", "searches for saddles and their ends with a learned potential, and not DFT, 9 runs (113 atoms): 60 to 180 s each on one shared H100.", "r²SCAN relaxations and elastic bands in our DFT code, for a guest in a void, 11 runs (113 atoms): 35 to 139 s each on one H100.", "a search for paths on the learned potential PET-MAD-S 1.6, 4 runs (113 atoms): 943 to 2,067 s each on 4 vCPUs (AMD EPYC).", "searches for lower electronic states, and single points in r²SCAN, PBEsol and RPBE, in our DFT code, 8 runs (112 to 113 atoms): 33 to 117 s each on one H100.", "r²SCAN relaxation of an element's crystal in our DFT code (2 atoms): 6 s on 8 vCPUs (AMD EPYC).", "PBEsol relaxation of an element's crystal in our DFT code (2 atoms): 5 s on 8 vCPUs (AMD EPYC).", "RPBE relaxation of an element's crystal in our DFT code (2 atoms): 6 s on 8 vCPUs (AMD EPYC).", "searches for lower electronic states, and single points in r²SCAN, PBEsol and RPBE, in our DFT code, 2 runs (112 atoms): 33 to 38 s each on one H200."]}